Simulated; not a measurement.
{"material": "LaAl₀.₂₅Y₀.₇₅O₃/PbZr₀.₂₅Hf₀.₇₅O₃ on PbZr₀.₂₅Hf₀.₇₅O₃(001)", "family": "junctions of perovskite oxides", "design": {"substrate": "PbZr0.25Hf0.75O3", "face": "001", "first": "LaAl0.25Y0.75O3", "second": "PbZr0.25Hf0.75O3"}, "junction": "LaAl₀.₂₅Y₀.₇₅O₃/PbZr₀.₂₅Hf₀.₇₅O₃ on PbZr₀.₂₅Hf₀.₇₅O₃(001)", "structure": "perovskite", "substrate": "PbZr₀.₂₅Hf₀.₇₅O₃", "face": "(001)", "method": {"program": "dft", "version": "0.2.0 for most permittivities and relaxations of superlattices", "settings": "PAW at 520 eV. Each layer is relaxed in r²SCAN as a strained bulk crystal. Its band edges are those of a dielectric-dependent hybrid, which is PBE0 with its share of exact exchange set once to the inverse of the layer's electronic permittivity in r²SCAN. r²SCAN adds the shifts from a finer k-mesh and from spin–orbit coupling. The potentials at the atoms of an r²SCAN superlattice line up the two layers, whose middles are held while the interfaces relax, and the barriers are the mean of its two interfaces'."}, "check_against_measurements": {"summary": "The barrier for holes was compared with five measured junctions (Schafranek et al., 2011; Treske et al., 2015; Baniecki et al., 2017; Kim et al., 2019; Hoffmann et al., 2026), which are too few for a verdict. Two of the five are photoemission values that their authors think 0.3 and 0.4 eV too small, and two more junctions were left out since laboratories disagree. Its mean error was 0.58 eV in a value, more than the measured values' mean size of 0.34 eV, and 0.43 eV in a change between two junctions, which beats predicting no change (0.73 eV) only through one of the five. Two barriers calculated as 1.1 eV were measured as 0.16 and 0.30 eV, and one calculated as −0.54 eV as 0.15 eV. HSE06, which hadn't been chosen beforehand, did better on the same five, with 0.37 eV in a value and 0.16 eV in a change. The barrier for electrons did worse than predicting no change, with a mean error of 1.2 eV on six junctions, whose values were derived from valence offsets and gaps, or from tunnelling fits that their authors call underestimates (Kim et al., 2017 and 2019; Cho et al., 2021). Alloys and the gaps are unchecked.", "properties": {"barrier for holes": {"bar": "missed, with too few cases, an error in a change of 0.43 eV, against a bar of 0.35 and 0.73 for predicting no change, and an error in a value of 0.58 eV, against a bar of 0.17", "least_change_taken_as_resolved": "0.75 eV"}}, "failed": {"barrier for electrons": "an error in a change of 0.83 eV, against a bar of 0.13 and 0.27 for predicting no change"}}, "warnings": "An alloy is one small ordered cell, the interfaces are undoped, and the atoms don't vibrate. Whether a layer could be grown, or would relax its strain, separate or take another structure, is untested. Each bulk layer keeps a centre of inversion, so a ferroelectric is calculated unpolarised. The superlattice's free planes can polarise. In five junctions with a titanate, barring their moves in the plane changed the r²SCAN line-up by up to 0.05 eV. Relaxed in the DFT code's r²SCAN, eleven alloys' lattice constants lay from 0.1% below to 0.8% above the interpolated ones, so an alloy's strains can be out by that much. Two B cations in equal amounts are in rock-salt order, whose gap may be far from a random alloy's. The layers share an AO plane at one interface and a BO₂ plane at the other, and the barriers are the mean of the two. Those planes leave no charge even where the cations' valences differ, so any electron gas is left out.", "definitions": "The barrier for electrons is the second layer's conduction edge less the first's, and that for holes is the first's valence edge less the second's. Of the four methods, the last is the result, and the only one that the check against measurements speaks of. The substrate only sets the lattice in the plane. Strain is positive under tension, against a lattice that in an alloy is interpolated linearly between calculated ones.", "barriers_from_the_first_layer_into_the_second_eV": {"r²SCAN": {"electrons": -1.727, "holes": 0.124}, "HSE06": {"electrons": -2.116, "holes": -0.17}, "dielectric-dependent hybrid": {"electrons": -2.291, "holes": -0.449}, "that hybrid with spin–orbit coupling": {"electrons": -2.665, "holes": -0.435}}, "calculated_alignment": "straddling (type I)", "layers": [{"material": "LaAl₀.₂₅Y₀.₇₅O₃", "is_an_ordered_model_of_an_alloy": true, "strains_along_the_cell_vectors_in_the_plane_percent": [-0.33, -0.33], "principal_strains_in_the_plane_percent": [-0.33, -0.33], "strain_along_the_growth_percent": 1.75, "mean_bonds_A": {"Al–O": 1.997, "Y–O": 2.243}, "mean_B_O_B_angles_degrees": {"in the plane": 144.7, "across the plane": 143.1}, "electronic_permittivity_r2scan": 4.29, "share_of_exact_exchange": 0.233, "orbitals_of_the_edges_r2scan": {"valence": {"O 2p": 0.931, "Y 4d": 0.006, "La 5p": 0.017, "La 5d": 0.021, "La 4f": 0.016}, "conduction": {"O 2s": 0.009, "O 2p": 0.059, "Al 3p": 0.006, "Y 4d": 0.279, "La 5d": 0.251, "La 4f": 0.394}}, "gap_eV": {"r²SCAN": 4.744, "HSE06": 6.001, "dielectric-dependent hybrid": 6.596, "that hybrid with spin–orbit coupling": 6.599}, "structure_before_relaxing_A": {"symbols": ["O", "O", "O", "O", "O", "O", "O", "O", "O", "O", "O", "O", "Al", "Y", "Y", "Y", "La", "La", "La", "La"], "cell": [[5.822, 0.0, 0.0], [0.0, 5.822, 0.0], [0.0, 0.0, 8.276163]], "positions": [[1.30995, 1.60105, -0.206915], [4.22095, 1.30995, 0.206915], [1.60105, 4.51205, -0.206915], [4.51205, 4.22095, 0.206915], [0.291085, 0.0, 2.069041], [2.619915, 2.911, 2.069041], [1.30995, 1.60105, 4.344996], [4.22095, 1.30995, 3.931167], [1.60105, 4.51205, 4.344996], [4.51205, 4.22095, 3.931167], [-0.291085, 0.0, 6.207122], [3.202085, 2.911, 6.207122], [0.0, 0.0, 0.0], [2.911, 2.911, 0.0], [0.0, 0.0, 4.138082], [2.911, 2.911, 4.138082], [2.911, 0.0, 2.069041], [0.0, 2.911, 2.069041], [2.911, 0.0, 6.207122], [0.0, 2.911, 6.207122]]}, "structure_after_relaxing_A": {"symbols": ["O", "O", "O", "O", "O", "O", "O", "O", "O", "O", "O", "O", "Al", "Y", "Y", "Y", "La", "La", "La", "La"], "cell": [[5.822, 0.0, 0.0], [0.0, 5.822, 0.0], [0.048448, -0.078188, 8.404313]], "positions": [[1.168315, 1.508453, 7.983039], [4.276559, 1.130528, 0.418353], [1.593889, 4.613284, 7.98596], [4.702133, 4.235359, 0.421274], [0.64034, 0.20716, 1.929271], [2.243976, 3.157914, 2.087564], [1.13791, 1.752707, 4.811058], [4.052469, 1.078265, 3.553268], [1.817979, 4.665547, 4.851046], [4.732538, 3.991104, 3.593255], [5.230108, -0.285348, 6.475043], [3.626472, 2.585898, 6.316749], [0.0, 0.0, -0.0], [2.911, 2.911, 0.0], [0.024224, -0.039094, 4.202157], [2.935224, 2.871906, 4.202157], [3.011488, -0.243186, 1.9762], [-0.056582, 2.617085, 1.974915], [2.85896, 0.164998, 6.428114], [0.10503, 3.126727, 6.429398]]}}, {"material": "PbZr₀.₂₅Hf₀.₇₅O₃", "is_an_ordered_model_of_an_alloy": true, "strains_along_the_cell_vectors_in_the_plane_percent": [0.0, 0.0], "principal_strains_in_the_plane_percent": [0.0, 0.0], "strain_along_the_growth_percent": -0.07, "mean_bonds_A": {"Zr–O": 2.104, "Hf–O": 2.09}, "mean_B_O_B_angles_degrees": {"in the plane": 158.8, "across the plane": 158.7}, "electronic_permittivity_r2scan": 5.81, "share_of_exact_exchange": 0.172, "orbitals_of_the_edges_r2scan": {"valence": {"O 2p": 0.765, "Pb 6s": 0.226}, "conduction": {"O 2s": 0.148, "O 2p": 0.065, "Zr 4d": 0.028, "Hf 5s": 0.007, "Hf 6s": 0.006, "Hf 5d": 0.062, "Pb 6p": 0.677}}, "gap_eV": {"r²SCAN": 3.141, "HSE06": 3.716, "dielectric-dependent hybrid": 3.856, "that hybrid with spin–orbit coupling": 3.499}, "structure_before_relaxing_A": {"symbols": ["O", "O", "O", "O", "O", "O", "O", "O", "O", "O", "O", "O", "Zr", "Hf", "Hf", "Hf", "Pb", "Pb", "Pb", "Pb"], "cell": [[5.822, 0.0, 0.0], [0.0, 5.822, 0.0], [0.0, 0.0, 8.233]], "positions": [[1.30995, 1.60105, -0.205839], [4.22095, 1.30995, 0.205839], [1.60105, 4.51205, -0.205839], [4.51205, 4.22095, 0.205839], [0.291081, 0.0, 2.05825], [2.619919, 2.911, 2.05825], [1.30995, 1.60105, 4.322339], [4.22095, 1.30995, 3.910661], [1.60105, 4.51205, 4.322339], [4.51205, 4.22095, 3.910661], [-0.291081, 0.0, 6.17475], [3.202081, 2.911, 6.17475], [0.0, 0.0, 0.0], [2.911, 2.911, 0.0], [0.0, 0.0, 4.1165], [2.911, 2.911, 4.1165], [2.911, 0.0, 2.05825], [0.0, 2.911, 2.05825], [2.911, 0.0, 6.17475], [0.0, 2.911, 6.17475]]}, "structure_after_relaxing_A": {"symbols": ["O", "O", "O", "O", "O", "O", "O", "O", "O", "O", "O", "O", "Zr", "Hf", "Hf", "Hf", "Pb", "Pb", "Pb", "Pb"], "cell": [[5.822, 0.0, 0.0], [-0.0, 5.822, 0.0], [-0.00144, -0.004719, 8.226896]], "positions": [[1.266545, 1.648839, 7.935858], [4.165332, 1.267692, 0.288753], [1.655228, 4.549589, 7.938144], [4.554014, 4.168443, 0.291039], [0.386754, 0.03505, 2.064851], [2.529366, 2.948839, 2.05717], [1.291681, 1.614838, 4.40377], [4.203784, 1.293047, 3.822473], [1.616775, 4.524234, 4.404423], [4.528879, 4.202443, 3.823126], [5.433806, -0.039769, 6.162045], [3.291194, 2.868442, 6.169726], [-0.0, -0.0, -0.0], [2.911, 2.911, -0.0], [-0.00072, -0.002359, 4.113448], [2.91028, 2.908641, 4.113448], [2.947306, -0.066385, 2.061333], [-0.039514, 2.848901, 2.06409], [2.873253, 0.061666, 6.165563], [0.038074, 2.968381, 6.162806]]}}], "superlattice": {"thicknesses_A": {"LaAl₀.₂₅Y₀.₇₅O₃": 23.1, "PbZr₀.₂₅Hf₀.₇₅O₃": 26.7}, "atoms_held": [1, 3, 6, 8, 11, 14, 17, 20, 23, 26, 29, 31, 34, 36, 39, 42, 45, 48, 51, 53, 56, 59, 63, 66, 70, 73, 76, 79, 82, 85, 89, 92, 95, 98, 102, 105, 108, 111, 115, 118], "structure_before_relaxing_A": {"symbols": ["O", "O", "O", "O", "O", "O", "O", "O", "O", "O", "O", "O", "O", "O", "O", "O", "O", "O", "O", "O", "O", "O", "O", "O", "O", "O", "O", "O", "O", "O", "O", "O", "O", "Al", "Al", "Al", "Y", "Y", "Y", "Y", "Y", "Y", "Y", "Y", "La", "La", "La", "La", "La", "La", "La", "La", "La", "La", "La", "O", "O", "O", "O", "O", "O", "O", "O", "O", "O", "O", "O", "O", "O", "O", "O", "O", "O", "O", "O", "O", "O", "O", "O", "O", "O", "O", "O", "O", "O", "O", "O", "O", "O", "O", "O", "O", "O", "O", "Zr", "Zr", "Zr", "Hf", "Hf", "Hf", "Hf", "Hf", "Hf", "Hf", "Hf", "Hf", "Hf", "Pb", "Pb", "Pb", "Pb", "Pb", "Pb", "Pb", "Pb", "Pb", "Pb", "Pb", "Pb", "Pb"], "cell": [[5.822, 0.0, 0.0], [0.0, 5.822, 0.0], [0.128552, -0.230354, 49.849273]], "positions": [[1.248419, 1.356287, 49.427999], [1.168315, 1.508453, 7.983039], [1.216763, 1.430265, 16.387352], [4.325007, 1.05234, 8.822666], [4.373455, 0.974152, 17.226979], [1.673993, 4.461118, 49.43092], [1.593889, 4.613284, 7.98596], [1.642337, 4.535096, 16.390273], [4.750581, 4.157171, 8.825587], [4.799029, 4.078983, 17.2299], [0.64034, 0.20716, 1.929271], [0.688788, 0.128972, 10.333584], [0.737236, 0.050784, 18.737897], [2.243976, 3.157914, 2.087564], [2.292424, 3.079726, 10.491877], [2.340872, 3.001538, 18.89619], [1.13791, 1.752707, 4.811058], [1.186358, 1.674519, 13.215371], [1.234806, 1.596331, 21.619684], [4.052469, 1.078265, 3.553268], [4.100917, 1.000077, 11.957581], [4.149365, 0.921889, 20.361894], [1.817979, 4.665547, 4.851046], [1.866427, 4.587359, 13.255359], [1.914875, 4.509171, 21.659672], [4.732538, 3.991104, 3.593255], [4.780986, 3.912916, 11.997568], [4.829434, 3.834728, 20.401881], [5.230108, 5.536652, 6.475043], [5.278556, 5.458464, 14.879356], [3.626472, 2.585898, 6.316749], [3.67492, 2.50771, 14.721062], [3.723368, 2.429522, 23.125375], [0.0, 0.0, -0.0], [0.048448, 5.743812, 8.404313], [0.096896, 5.665624, 16.808626], [2.959448, 2.832812, 8.404313], [3.007896, 2.754624, 16.808626], [0.024224, 5.782906, 4.202157], [0.072672, 5.704718, 12.60647], [0.12112, 5.62653, 21.010783], [2.935224, 2.871906, 4.202157], [2.983672, 2.793718, 12.60647], [3.03212, 2.71553, 21.010783], [3.011488, 5.578814, 1.9762], [3.059936, 5.500626, 10.380513], [3.108384, 5.422438, 18.784826], [5.765418, 2.617085, 1.974915], [5.813866, 2.538897, 10.379228], [5.862314, 2.460709, 18.783541], [2.85896, 0.164998, 6.428114], [2.907408, 0.08681, 14.832427], [0.10503, 3.126727, 6.429398], [0.153478, 3.048539, 14.833711], [0.201926, 2.970351, 23.238024], [1.400857, 1.437361, 24.877547], [1.399417, 1.432642, 33.104443], [1.397977, 1.427923, 41.331339], [4.298204, 1.051495, 25.457338], [4.296764, 1.046776, 33.684234], [4.295324, 1.042057, 41.91113], [4.165332, 1.267692, 0.288753], [1.78954, 4.338111, 24.879833], [1.7881, 4.333392, 33.106729], [1.78666, 4.328673, 41.333625], [4.686886, 3.952246, 25.459624], [4.685446, 3.947527, 33.68652], [4.684006, 3.942808, 41.913416], [4.554014, 4.168443, 0.291039], [0.519626, 5.640853, 27.233436], [0.518186, 5.636134, 35.460332], [0.516746, -0.190585, 43.687228], [2.662238, 2.732642, 27.225755], [2.660798, 2.727923, 35.452651], [2.659358, 2.723204, 43.679547], [1.424553, 1.398641, 29.572355], [1.423113, 1.393922, 37.799251], [1.421673, 1.389203, 46.026147], [4.336656, 1.07685, 28.991058], [4.335216, 1.072131, 37.217954], [4.333776, 1.067412, 45.44485], [1.749647, 4.308037, 29.573008], [1.748207, 4.303318, 37.799904], [1.746767, 4.298599, 46.0268], [4.661751, 3.986246, 28.991711], [4.660311, 3.981527, 37.218607], [4.658871, 3.976808, 45.445503], [5.568118, 5.570753, 23.103734], [5.566678, 5.566034, 31.33063], [5.565238, 5.561315, 39.557526], [5.563798, 5.556596, 47.784422], [3.424066, 2.652245, 31.338311], [3.422626, 2.647526, 39.565207], [3.421186, 2.642807, 47.792103], [0.132872, 5.605803, 25.168585], [0.131432, 5.601084, 33.395481], [0.129992, 5.596365, 41.622377], [3.043872, 2.694803, 25.168585], [3.042432, 2.690084, 33.395481], [3.040992, 2.685365, 41.622377], [2.911, 2.911, -0.0], [0.132152, 5.603444, 29.282033], [0.130712, 5.598725, 37.508929], [0.129272, 5.594006, 45.735825], [3.043152, 2.692444, 29.282033], [3.041712, 2.687725, 37.508929], [3.040272, 2.683006, 45.735825], [3.080178, 5.539418, 27.229918], [3.078738, 5.534699, 35.456814], [3.077298, 5.52998, 43.68371], [0.093358, 2.632704, 27.232675], [0.091918, 2.627985, 35.459571], [5.912478, 2.623266, 43.686467], [3.007565, 5.672188, 23.107252], [3.006125, 5.667469, 31.334148], [3.004685, -0.15925, 39.561044], [3.003245, -0.163969, 47.78794], [0.170946, 2.752184, 31.331391], [0.169506, 2.747465, 39.558287], [0.168066, 2.742746, 47.785183]]}, "structure_after_relaxing_A": {"symbols": ["O", "O", "O", "O", "O", "O", "O", "O", "O", "O", "O", "O", "O", "O", "O", "O", "O", "O", "O", "O", "O", "O", "O", "O", "O", "O", "O", "O", "O", "O", "O", "O", "O", "Al", "Al", "Al", "Y", "Y", "Y", "Y", "Y", "Y", "Y", "Y", "La", "La", "La", "La", "La", "La", "La", "La", "La", "La", "La", "O", "O", "O", "O", "O", "O", "O", "O", "O", "O", "O", "O", "O", "O", "O", "O", "O", "O", "O", "O", "O", "O", "O", "O", "O", "O", "O", "O", "O", "O", "O", "O", "O", "O", "O", "O", "O", "O", "O", "Zr", "Zr", "Zr", "Hf", "Hf", "Hf", "Hf", "Hf", "Hf", "Hf", "Hf", "Hf", "Hf", "Pb", "Pb", "Pb", "Pb", "Pb", "Pb", "Pb", "Pb", "Pb", "Pb", "Pb", "Pb", "Pb"], "cell": [[5.822, 0.0, 0.0], [0.0, 5.822, 0.0], [0.128552, -0.230354, 49.849273]], "positions": [[1.704196, 1.053143, 49.766664], [1.168315, 1.508453, 7.983039], [1.211338, 1.425776, 16.383919], [4.325007, 1.05234, 8.822666], [4.362343, 0.965622, 17.206191], [1.526759, 4.055644, 49.680197], [1.593889, 4.613284, 7.98596], [1.641063, 4.530058, 16.385086], [4.750581, 4.157171, 8.825587], [4.786815, 4.071854, 17.220853], [0.480183, -0.066553, 1.928887], [0.688788, 0.128972, 10.333584], [0.706509, 0.026421, 18.697009], [2.478982, 3.048648, 2.000065], [2.292424, 3.079726, 10.491877], [2.332949, 2.998384, 18.887371], [1.193077, 1.677595, 4.80902], [1.186358, 1.674519, 13.215371], [1.014306, 1.751271, 21.362926], [3.833609, 0.838043, 3.684179], [4.100917, 1.000077, 11.957581], [4.114177, 0.937347, 20.287529], [1.763704, 4.580291, 4.828445], [1.866427, 4.587359, 13.255359], [1.818026, 4.46229, 21.56224], [4.931107, 3.774559, 3.717826], [4.780986, 3.912916, 11.997568], [4.739046, 3.86218, 20.400926], [5.221639, 5.535771, 6.458471], [5.278556, 5.458464, 14.879356], [3.633129, 2.580278, 6.307287], [3.67492, 2.50771, 14.721062], [3.631672, 2.785168, 23.211038], [0.058911, 0.030679, 0.058554], [0.048448, 5.743812, 8.404313], [0.084223, 5.666389, 16.790504], [2.959448, 2.832812, 8.404313], [3.002837, 2.73893, 16.800283], [-0.02667, 5.790161, 4.228074], [0.072672, 5.704718, 12.60647], [0.093706, 5.641189, 20.89211], [2.978736, 2.851172, 4.211243], [2.983672, 2.793718, 12.60647], [2.997187, 2.661787, 21.001967], [2.910998, 5.752033, 1.847408], [3.059936, 5.500626, 10.380513], [3.087269, 5.392442, 18.739467], [5.893638, 2.975142, 1.856404], [5.813866, 2.538897, 10.379228], [5.852693, 2.471531, 18.793291], [2.824628, 0.16188, 6.381853], [2.907408, 0.08681, 14.832427], [0.120294, 3.126067, 6.399793], [0.153478, 3.048539, 14.833711], [0.197154, 3.001738, 23.08983], [1.350606, 1.534152, 24.827002], [1.399417, 1.432642, 33.104443], [1.421248, 1.394548, 41.359357], [4.306915, 1.112832, 25.550642], [4.296764, 1.046776, 33.684234], [4.261093, 1.009065, 41.872987], [4.489124, 1.413718, 0.38471], [1.728514, 4.327731, 24.809822], [1.7881, 4.333392, 33.106729], [1.752267, 4.296844, 41.360697], [4.666987, 4.012008, 25.538406], [4.685446, 3.947527, 33.68652], [4.70748, 3.912832, 41.875302], [4.440919, 4.374961, 0.311936], [0.539243, 5.50261, 27.251179], [0.518186, 5.636134, 35.460332], [0.402249, -0.37342, 43.75186], [2.670599, 2.84681, 27.248809], [2.660798, 2.727923, 35.452651], [2.737986, 2.564571, 43.701768], [1.467569, 1.378341, 29.585391], [1.423113, 1.393922, 37.799251], [1.664678, 1.134035, 46.007088], [4.362392, 1.115463, 29.025109], [4.335216, 1.072131, 37.217954], [4.444409, 1.182049, 45.519729], [1.726182, 4.297124, 29.614455], [1.748207, 4.303318, 37.799904], [1.518209, 4.070232, 46.044005], [4.630262, 4.040973, 29.002689], [4.660311, 3.981527, 37.218607], [4.546441, 4.091708, 45.620256], [5.462753, 5.430713, 23.193903], [5.577056, 5.506397, 31.337545], [5.565238, 5.561315, 39.557526], [5.818552, 5.495193, 47.975972], [3.437402, 2.722979, 31.349689], [3.422626, 2.647526, 39.565207], [3.291148, 2.529664, 47.8197], [0.105069, 5.718038, 25.186975], [0.131432, 5.601084, 33.395481], [0.118269, 5.640454, 41.635183], [3.059576, 2.712787, 25.188691], [3.042432, 2.690084, 33.395481], [3.047907, 2.725741, 41.614681], [2.976161, 2.884517, -0.021055], [0.140588, 5.657656, 29.293007], [0.130712, 5.598725, 37.508929], [0.091666, 5.678863, 45.852304], [3.040448, 2.692566, 29.298463], [3.041712, 2.687725, 37.508929], [3.038991, 2.739412, 45.765728], [3.099407, 5.491399, 27.290438], [3.078738, 5.534699, 35.456814], [3.060349, 5.878817, 43.751842], [0.084846, 2.85553, 27.256328], [0.091918, 2.627985, 35.459571], [5.92578, 2.997235, 43.761313], [2.963148, 5.610305, 23.123696], [2.997902, 5.621648, 31.337808], [3.004685, -0.15925, 39.561044], [2.802888, -0.011217, 47.840359], [0.158799, 2.828943, 31.343943], [0.169506, 2.747465, 39.558287], [0.197386, 3.087263, 47.882157]]}}, "run_times": ["r²SCAN relaxation of a strained layer in the DFT code, 4 runs (20 atoms): 48 to 144 s each on 16 vCPUs (AMD EPYC, Intel Xeon).", "r²SCAN bands and permittivity of a strained layer in the DFT code, 2 runs (20 atoms): 221 to 363 s each on 16 vCPUs (Intel Xeon).", "r²SCAN, HSE06, dielectric-dependent hybrid and spin–orbit levels of a strained layer in the DFT code, 2 runs (20 atoms): 220 to 293 s each on 16 vCPUs (AMD EPYC, Intel Xeon).", "r²SCAN relaxation of the superlattice (120 atoms): 777 s on 16 vCPUs (Intel Xeon)."]}